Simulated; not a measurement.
{"material": "amorphous SiO₂/largely crystalline HfO₂ with an oxide layer of 50% Li and 50% Nb", "family": "dipole layers between amorphous silica and largely crystalline hafnia", "design": {"dopant": "Li", "codopant": "Nb", "share": 50}, "added_cations_1e14_per_cm2": {"Li": 3.63, "Nb": 3.63}, "method": "Learned potentials made this structure. NEP89 quenched the two films, and PET-MAD relaxed them, and then, with every mass set to 25 u, melted the middle of the stack at 5000 K, held it at 3200 K for 4.5 ps, cooled it to 1400 K in 9 ps and then to 100 K, and relaxed it. r²SCAN at 500 eV (PAW, Γ point, dipole correction) then relaxed it for up to 12 steps, towards 0.12 eV/Å. Atoms tagged 0 stayed where the potentials put them, and those tagged 2 moved as one body. The undoped stacks' and crystalline oxides' values were calculated beforehand in the DFT code, with the same PAW files. A threshold shift is the vacuum step of a blank, which is the same stack with a layer of HfO₂, less this stack's.", "check_against_measurements": "This method missed its check: for six elements, differences between mean shifts were 0.32 V off, where 0.25 was allowed and predicting no change gives 0.44. That supports a large change's direction, and not its size. The other quantities are unchecked. No measured shift was compared for Li. No measured shift was compared for Nb.", "limits": "There is no silicon channel, gate metal or fixed charge, and the layer was put at the interface by hand. The potentials have no explicit long-range electrostatics. PET-MAD's energies favour large dipoles more than r²SCAN's do, so it probably exaggerates differences between layers. The slab's free faces can set its gap. The melt's height is fixed by an assumed volume for each oxide, which the added thickness mostly repeats.", "note": "This is one small glass. Its step scatters from glass to glass by 0.6 to 1.2 V, depending on the layer, so only the mean of many is a prediction. A state's shares are as the DFT code divides it among the atoms, and another division would give other shares.", "zero_of_the_shifts": "The blank only adds HfO₂ to HfO₂, which should shift nothing, yet its vacuum step lies 0.26 ± 0.05 V from that of the stack with no layer, for an unknown cause. So the zero of these shifts is unsure by about that much, and those from the blank were mostly more negative than the measured ones.", "threshold_shift_of_all_cells_V": {"mean": -0.575, "standard_error": 0.079, "cells": 125, "mean_from_the_stack_with_no_layer": -0.315}, "r2SCAN": {"vacuum_step_hafnia_less_silica_eV": -1.452, "slab_gap_eV": 3.24, "highest_filled_state_shares": {"O": 0.93, "Si": 0.05, "Hf": 0.0, "Li": 0.02, "Nb": 0.0}, "lowest_empty_state_shares": {"O": 0.34, "Si": 0.01, "Hf": 0.12, "Li": 0.01, "Nb": 0.52}, "threshold_shift_V": -0.049, "largest_force_left_eV_per_angstrom": 0.07, "dopants": {"Li": {"effective_coordination_number": 2.76, "oxygen_bond_angstrom": 1.971, "share_of_its_oxygens_on_Si": 0.36, "share_of_its_oxygens_on_Hf": 0.36}, "Nb": {"effective_coordination_number": 4.32, "oxygen_bond_angstrom": 1.909, "share_of_its_oxygens_on_Si": 0.58, "share_of_its_oxygens_on_Hf": 0.37}}, "Si_O_Si_bridges": 38, "oxygens_on_one_Si": 20, "O_O_bonds": 0}, "structure_from_the_learned_potentials": {"cell_angstrom": [10.5, 10.5, 29.0], "elements": "O Si O O O O Si O O O Si O O O Si O O Si O Si O Si O O O Si O Si Si O Si Si O O O O Si O O O O O Si O O O O O Si Si Si Si O O O O O O O O Si O O Si Si Si O O Si O Si O O Hf O Hf Hf Hf Hf O Hf O Hf Hf O O Hf O Hf O Hf O Hf O O Hf O O O Hf O Hf O O O O O O O O O O Hf O O O O O O O O O O O Hf Hf Hf O Hf O O Hf O O O O Hf O Hf O Hf O O O Li O O O O O Li Nb O Nb Li O O O O O Nb O Nb Li", "tags": "01010000100110100100010101110100001000111101111011010101101111101001001111221122122112121211222211111221222112212122211112221221111212111222212111111111111111111111", "positions_angstrom": [[2.121, 7.28, 5.478], [6.26, 8.557, 10.214], [10.264, 1.556, 8.213], [1.308, 3.225, 15.61], [2.691, 8.242, 7.967], [8.355, 8.876, 7.033], [4.831, 10.38, 6.362], [0.05, 10.174, 6.252], [8.972, 0.125, 12.248], [6.27, 8.581, 8.6], [0.687, 0.964, 6.989], [3.598, 0.087, 12.762], [1.412, 2.549, 10.164], [10.127, 7.461, 5.849], [9.357, 10.152, 15.858], [0.096, 8.623, 8.265], [5.405, 4.219, 6.628], [6.017, 5.473, 10.287], [1.073, 3.748, 7.818], [0.381, 2.865, 8.972], [3.674, 9.359, 5.783], [1.631, 2.632, 11.768], [3.021, 3.514, 5.955], [6.088, 7.04, 10.778], [0.8, 4.905, 5.494], [4.259, 4.305, 14.718], [9.115, 2.296, 14.422], [2.586, 2.396, 16.13], [0.868, 6.426, 6.062], [5.127, 4.48, 11.191], [1.425, 3.586, 6.242], [3.498, 0.993, 8.584], [4.831, 1.484, 5.888], [4.603, 10.494, 7.954], [7.732, 9.233, 10.482], [6.742, 6.724, 6.871], [9.913, 8.779, 6.803], [4.023, 2.496, 8.186], [3.392, 0.714, 10.156], [3.133, 3.027, 12.045], [8.273, 8.999, 15.408], [7.503, 2.174, 9.54], [6.857, 8.356, 7.115], [0.843, 6.253, 12.634], [10.421, 0.023, 14.694], [9.687, 3.711, 9.626], [7.503, 4.86, 10.264], [1.055, 6.288, 7.68], [4.739, 3.189, 12.079], [8.209, 3.373, 10.237], [1.317, 7.613, 8.57], [0.758, 7.59, 11.711], [0.813, 2.128, 5.84], [9.684, 8.02, 11.629], [2.126, 0.716, 7.732], [5.314, 1.736, 11.624], [5.654, 0.751, 15.703], [6.137, 9.443, 6.118], [0.549, 3.511, 12.601], [1.33, 7.348, 10.174], [4.396, 0.374, 11.414], [6.205, 4.772, 17.744], [5.193, 3.592, 13.583], [5.452, 5.758, 7.241], [8.537, 9.106, 11.905], [3.242, 7.932, 6.45], [4.287, 6.706, 6.634], [5.23, 9.569, 10.916], [4.372, 2.923, 6.643], [5.309, 5.519, 8.848], [6.825, 1.644, 16.328], [1.084, 1.206, 12.414], [2.825, 0.932, 15.43], [9.704, 5.556, 18.812], [2.663, 3.339, 21.501], [4.413, 4.753, 21.987], [4.401, 5.933, 17.484], [9.681, 2.21, 19.586], [4.413, 10.001, 22.0], [6.167, 5.865, 21.706], [6.653, 7.896, 18.592], [9.662, 3.336, 21.505], [0.913, 4.751, 21.987], [1.875, 10.233, 13.731], [2.659, 9.834, 17.653], [2.663, 0.613, 21.704], [9.812, 9.03, 19.065], [4.412, 8.627, 23.472], [2.447, 0.498, 19.194], [7.909, 3.378, 23.459], [4.17, 9.843, 16.159], [3.957, 3.234, 15.895], [9.664, 2.085, 23.089], [2.662, 8.587, 21.517], [4.41, 3.381, 23.458], [0.914, 9.999, 22.0], [5.747, 9.586, 17.853], [8.567, 7.309, 18.981], [1.225, 2.032, 19.821], [1.592, 7.982, 16.719], [10.223, 9.25, 16.977], [7.915, 4.751, 21.99], [0.913, 6.185, 23.518], [7.7, 9.591, 19.726], [4.414, 0.942, 23.517], [6.16, 3.341, 21.503], [6.161, 8.589, 21.517], [2.914, 4.896, 14.098], [8.812, 5.498, 16.969], [0.914, 0.941, 23.519], [0.916, 3.38, 23.458], [9.674, 0.488, 18.746], [2.663, 7.332, 23.096], [7.611, 1.96, 19.889], [7.919, 6.185, 23.52], [9.663, 0.608, 21.709], [6.165, 0.614, 21.706], [8.004, 4.741, 19.859], [6.227, 1.97, 17.888], [6.684, 7.127, 16.712], [9.808, 3.551, 18.192], [9.664, 5.863, 21.702], [9.661, 8.585, 21.515], [4.413, 6.186, 23.516], [6.415, 3.598, 19.348], [7.912, 9.999, 22.002], [6.164, 2.089, 23.087], [1.056, 6.49, 15.561], [2.457, 3.708, 19.275], [1.077, 9.673, 19.917], [5.258, 8.631, 14.887], [2.664, 2.09, 23.086], [5.134, 6.866, 19.124], [2.662, 5.866, 21.702], [0.875, 4.842, 19.898], [2.706, 5.078, 17.887], [6.283, 0.45, 19.279], [7.914, 0.94, 23.522], [9.665, 7.332, 23.096], [0.913, 8.627, 23.472], [6.165, 7.334, 23.098], [4.441, 4.079, 19.772], [7.908, 8.625, 23.473], [5.101, 5.429, 15.544], [9.948, 3.285, 16.063], [9.71, 4.752, 14.57], [0.622, 7.329, 18.54], [7.452, 8.51, 12.958], [7.162, 3.196, 15.823], [4.362, 0.322, 19.886], [2.055, 7.639, 19.932], [7.258, 5.112, 16.106], [8.288, 0.825, 16.401], [9.637, 1.859, 12.855], [8.321, 4.505, 13.295], [7.34, 6.06, 14.404], [8.467, 3.044, 11.875], [2.466, 8.984, 15.163], [3.57, 7.633, 16.957], [2.68, 2.157, 17.816], [0.933, 5.145, 14.214], [1.493, 8.799, 12.447], [6.925, 7.945, 14.712], [7.955, 0.485, 9.451]]}, "structure_after_r2SCAN": {"cell_angstrom": [10.5, 10.5, 29.0], "elements": "O Si O O O O Si O O O Si O O O Si O O Si O Si O Si O O O Si O Si Si O Si Si O O O O Si O O O O O Si O O O O O Si Si Si Si O O O O O O O O Si O O Si Si Si O O Si O Si O O Hf O Hf Hf Hf Hf O Hf O Hf Hf O O Hf O Hf O Hf O Hf O O Hf O O O Hf O Hf O O O O O O O O O O Hf O O O O O O O O O O O Hf Hf Hf O Hf O O Hf O O O O Hf O Hf O Hf O O O Li O O O O O Li Nb O Nb Li O O O O O Nb O Nb Li", "tags": "01010000100110100100010101110100001000111101111011010101101111101001001111221122122112121211222211111221222112212122211112221221111212111222212111111111111111111111", "positions_angstrom": [[2.121, 7.28, 5.478], [6.356, 8.573, 10.201], [10.264, 1.556, 8.213], [1.589, 3.242, 15.498], [2.691, 8.242, 7.967], [8.355, 8.876, 7.033], [4.831, 10.38, 6.362], [0.05, 10.174, 6.252], [9.126, 0.196, 12.112], [6.27, 8.581, 8.6], [0.687, 0.964, 6.989], [3.761, 0.122, 12.746], [1.46, 2.506, 10.11], [10.127, 7.461, 5.849], [9.612, 10.065, 15.819], [0.096, 8.623, 8.265], [5.405, 4.219, 6.628], [6.074, 5.513, 10.258], [1.073, 3.748, 7.818], [0.381, 2.865, 8.972], [3.674, 9.359, 5.783], [1.756, 2.617, 11.698], [3.021, 3.514, 5.955], [6.171, 7.063, 10.773], [0.8, 4.905, 5.494], [4.514, 4.315, 14.614], [9.426, 2.166, 14.379], [2.868, 2.402, 16.031], [0.868, 6.426, 6.062], [5.208, 4.513, 11.162], [1.425, 3.586, 6.242], [3.498, 0.993, 8.584], [4.831, 1.484, 5.888], [4.603, 10.494, 7.954], [7.85, 9.235, 10.406], [6.742, 6.724, 6.871], [9.913, 8.779, 6.803], [4.023, 2.496, 8.186], [3.427, 0.69, 10.155], [3.252, 3.027, 11.967], [8.529, 8.933, 15.347], [7.567, 2.22, 9.589], [6.857, 8.356, 7.115], [0.92, 6.254, 12.654], [10.679, -0.098, 14.669], [9.743, 3.744, 9.656], [7.574, 4.93, 10.21], [1.055, 6.288, 7.68], [4.862, 3.181, 11.994], [8.259, 3.437, 10.264], [1.317, 7.613, 8.57], [0.875, 7.586, 11.712], [0.813, 2.128, 5.84], [9.814, 8.064, 11.629], [2.126, 0.716, 7.732], [5.426, 1.744, 11.497], [5.925, 0.748, 15.6], [6.137, 9.443, 6.118], [0.685, 3.542, 12.495], [1.38, 7.318, 10.164], [4.501, 0.389, 11.366], [6.584, 4.716, 17.576], [5.369, 3.524, 13.486], [5.452, 5.758, 7.241], [8.674, 9.171, 11.823], [3.242, 7.932, 6.45], [4.287, 6.706, 6.634], [5.343, 9.591, 10.897], [4.372, 2.923, 6.643], [5.309, 5.519, 8.848], [7.116, 1.607, 16.237], [1.213, 1.22, 12.385], [3.066, 0.938, 15.341], [10.086, 5.554, 18.703], [3.07, 3.332, 21.392], [4.82, 4.746, 21.878], [4.797, 5.923, 17.351], [10.084, 2.208, 19.476], [4.82, 9.993, 21.891], [6.574, 5.858, 21.597], [7.048, 7.883, 18.441], [10.069, 3.328, 21.396], [1.32, 4.743, 21.878], [2.036, 10.22, 13.686], [3.007, 9.823, 17.564], [3.07, 0.606, 21.595], [10.19, 9.026, 19.004], [4.819, 8.619, 23.363], [2.82, 0.495, 19.102], [8.316, 3.37, 23.35], [4.445, 9.845, 16.035], [4.222, 3.258, 15.802], [10.071, 2.077, 22.979], [3.069, 8.58, 21.408], [4.816, 3.374, 23.348], [1.321, 9.991, 21.891], [6.142, 9.574, 17.752], [8.945, 7.296, 18.885], [1.618, 2.026, 19.764], [1.924, 7.944, 16.64], [10.491, 9.172, 16.922], [8.322, 4.744, 21.881], [1.319, 6.178, 23.408], [8.115, 9.601, 19.624], [4.82, 0.935, 23.408], [6.567, 3.333, 21.394], [6.567, 8.581, 21.408], [3.155, 4.93, 14.027], [9.117, 5.464, 16.904], [1.32, 0.933, 23.409], [1.323, 3.372, 23.348], [10.118, 0.487, 18.64], [3.07, 7.324, 22.987], [8.008, 1.965, 19.734], [8.325, 6.177, 23.411], [10.07, 0.6, 21.6], [6.572, 0.606, 21.597], [8.404, 4.729, 19.738], [6.539, 1.951, 17.788], [6.99, 7.073, 16.583], [10.246, 3.536, 18.067], [10.071, 5.856, 21.593], [10.068, 8.577, 21.406], [4.82, 6.179, 23.407], [6.802, 3.6, 19.216], [8.318, 9.991, 21.893], [6.57, 2.081, 22.978], [1.311, 6.428, 15.538], [2.841, 3.711, 19.17], [1.484, 9.656, 19.822], [5.487, 8.585, 14.812], [3.071, 2.082, 22.977], [5.557, 6.832, 18.99], [3.069, 5.858, 21.592], [1.267, 4.837, 19.794], [3.105, 5.066, 17.778], [6.673, 0.432, 19.168], [8.32, 0.932, 23.413], [10.072, 7.324, 22.987], [1.32, 8.619, 23.363], [6.572, 7.327, 22.988], [4.834, 4.074, 19.666], [8.315, 8.618, 23.364], [5.435, 5.413, 15.385], [10.252, 3.2, 16.011], [9.922, 4.69, 14.575], [0.999, 7.319, 18.474], [7.596, 8.602, 12.893], [7.494, 3.131, 15.697], [4.746, 0.288, 19.771], [2.469, 7.679, 19.8], [7.645, 5.049, 15.926], [8.549, 0.743, 16.369], [9.767, 1.939, 12.738], [8.828, 4.949, 12.988], [7.675, 6.078, 14.25], [8.544, 3.197, 11.907], [2.732, 8.967, 15.08], [3.888, 7.602, 16.868], [2.973, 2.158, 17.704], [1.167, 5.098, 14.208], [1.672, 8.774, 12.412], [7.161, 7.921, 14.621], [8.049, 0.54, 9.404]]}, "run_times": ["melt and quench of 2 cells with the learned potential PET-MAD, 64 runs (164 atoms): 2,127 to 5,883 s each on 4 vCPUs (AMD EPYC, Intel Xeon).", "r²SCAN relaxation, 125 runs (164 atoms): 100 to 627 s each on 16 vCPUs (AMD EPYC, Intel Xeon).", "HSE06 single point, 4 runs (164 atoms): 667 to 823 s each on 16 vCPUs (AMD EPYC, Intel Xeon)."]}